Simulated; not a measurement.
{"formula": "BaCdS2", "space_group": "Pnma", "property": "infrared spectrum", "method": {"name": "r²SCAN+rVV10, from the harmonic vibrations at Γ and the Born charges, with the response to a field in r²SCAN", "program": "dft", "known_error": "In our tests of r²SCAN on 200 measured infrared and Raman lines of 41 crystals, half of the frequencies were within 1.6% and nine in ten within 7%, soft ones worst, but no intensity was compared with a measurement."}, "notes": ["By symmetry, the optical modes are 8Ag + 4B1g + 8B2g + 4B3g, seen in Raman spectra alone; 7B1u + 3B2u + 7B3u, seen in infrared spectra alone; and 4Au, seen in neither.", "Only a few kinds of bond are examined in naming a mode's motion, so it may also stretch others.", "The lines are at their harmonic, transverse frequencies. Stability away from Γ wasn't calculated. Intensities are areas, averaged over directions and for a mole of the formula as it's written. A relative one has the largest as 100, and is null where symmetry forbids the line. Brackets give the direction of the field that is absorbed. Only the main shares of the kinetic energy are given.", "The remaining notes are on the crystal's structure and ground state.", "The gap in r²SCAN+rVV10 is typically 20 to 30% too narrow, by our tests."], "caution": "Some of these results are doubtful; see the notes after them.", "values": {"infrared_active_lines": 17, "strongest_line_cm-1": 209, "its_intensity_km_per_mol": 265, "total_intensity_km_per_mol": 1459, "highest_polar_longitudinal_frequency_cm-1": 319, "lines": [{"frequency_cm-1": 23, "symmetry": "Ag", "relative_intensity": null, "raman_active": true, "kinetic_energy": "Cd 72%, Ba 21%"}, {"frequency_cm-1": 29, "symmetry": "B1u (∥ c)", "relative_intensity": 16, "raman_active": false, "kinetic_energy": "Cd 76%, Ba 15%"}, {"frequency_cm-1": 35, "symmetry": "B3u (∥ a)", "relative_intensity": 26, "raman_active": false, "kinetic_energy": "Cd 67%, Ba 21%"}, {"frequency_cm-1": 45, "symmetry": "B2g", "relative_intensity": null, "raman_active": true, "kinetic_energy": "Cd 80%, Ba 18%"}, {"frequency_cm-1": 50, "symmetry": "B1g", "relative_intensity": null, "raman_active": true, "kinetic_energy": "Ba 83%, S 16%"}, {"frequency_cm-1": 52, "symmetry": "Au", "relative_intensity": null, "raman_active": false, "kinetic_energy": "Cd 78%"}, {"frequency_cm-1": 59, "symmetry": "Ag", "relative_intensity": null, "raman_active": true, "kinetic_energy": "Ba 68%, Cd 23%"}, {"frequency_cm-1": 64, "symmetry": "B1g", "relative_intensity": null, "raman_active": true, "kinetic_energy": "Cd 88%"}, {"frequency_cm-1": 65, "symmetry": "B2u (∥ b)", "relative_intensity": 0, "raman_active": false, "kinetic_energy": "Cd 49%, Ba 38%"}, {"frequency_cm-1": 68, "symmetry": "B3g", "relative_intensity": null, "raman_active": true, "kinetic_energy": "Cd 83%"}, {"frequency_cm-1": 72, "symmetry": "B1u (∥ c)", "relative_intensity": 0, "raman_active": false, "kinetic_energy": "Ba 38%, S 34%, Cd 28%"}, {"frequency_cm-1": 73, "symmetry": "Ag", "relative_intensity": null, "raman_active": true, "kinetic_energy": "Ba 43%, Cd 41%, S 16%"}, {"frequency_cm-1": 78, "symmetry": "B2g", "relative_intensity": null, "raman_active": true, "kinetic_energy": "Ba 71%, Cd 21%"}, {"frequency_cm-1": 83, "symmetry": "B3u (∥ a)", "relative_intensity": 18, "raman_active": false, "kinetic_energy": "Ba 41%, Cd 32%, S 27%"}, {"frequency_cm-1": 85, "symmetry": "Au", "relative_intensity": null, "raman_active": false, "kinetic_energy": "Ba 92%"}, {"frequency_cm-1": 86, "symmetry": "B3g", "relative_intensity": null, "raman_active": true, "kinetic_energy": "Ba 94%"}, {"frequency_cm-1": 93, "symmetry": "B2g", "relative_intensity": null, "raman_active": true, "kinetic_energy": "Cd 52%, Ba 32%, S 16%"}, {"frequency_cm-1": 93, "symmetry": "B3u (∥ a)", "relative_intensity": 7, "raman_active": false, "kinetic_energy": "Ba 65%, S 20%"}, {"frequency_cm-1": 109, "symmetry": "B2g", "relative_intensity": null, "raman_active": true, "kinetic_energy": "Ba 71%, Cd 22%"}, {"frequency_cm-1": 110, "symmetry": "B1u (∥ c)", "relative_intensity": 29, "raman_active": false, "kinetic_energy": "S 64%, Ba 31%"}, {"frequency_cm-1": 119, "symmetry": "B1u (∥ c)", "relative_intensity": 22, "raman_active": false, "kinetic_energy": "Ba 68%, Cd 21%"}, {"frequency_cm-1": 124, "symmetry": "Ag", "relative_intensity": null, "raman_active": true, "kinetic_energy": "Ba 55%, Cd 29%, S 15%"}, {"frequency_cm-1": 135, "symmetry": "B3u (∥ a)", "relative_intensity": 29, "raman_active": false, "kinetic_energy": "S 59%, Cd 27%"}, {"frequency_cm-1": 149, "symmetry": "Ag", "relative_intensity": null, "raman_active": true, "kinetic_energy": "S 90%"}, {"frequency_cm-1": 159, "symmetry": "B3g", "relative_intensity": null, "raman_active": true, "kinetic_energy": "S 100%"}, {"frequency_cm-1": 159, "symmetry": "Au", "relative_intensity": null, "raman_active": false, "kinetic_energy": "S 100%"}, {"frequency_cm-1": 172, "symmetry": "B2g", "relative_intensity": null, "raman_active": true, "kinetic_energy": "S 98%"}, {"frequency_cm-1": 177, "symmetry": "B2u (∥ b)", "relative_intensity": 99, "raman_active": false, "kinetic_energy": "S 82%, Ba 18%"}, {"frequency_cm-1": 178, "symmetry": "B1g", "relative_intensity": null, "raman_active": true, "kinetic_energy": "S 84%, Ba 16%"}, {"frequency_cm-1": 190, "symmetry": "B3u (∥ a)", "relative_intensity": 66, "raman_active": false, "kinetic_energy": "S 89%"}, {"frequency_cm-1": 193, "symmetry": "Ag", "relative_intensity": null, "raman_active": true, "kinetic_energy": "S 87%"}, {"frequency_cm-1": 209, "symmetry": "B1u (∥ c)", "relative_intensity": 100, "raman_active": false, "kinetic_energy": "S 72%, Cd 26%", "motion": "stretches Cd–S"}, {"frequency_cm-1": 219, "symmetry": "B2g", "relative_intensity": null, "raman_active": true, "kinetic_energy": "S 86%", "motion": "stretches Cd–S"}, {"frequency_cm-1": 223, "symmetry": "Ag", "relative_intensity": null, "raman_active": true, "kinetic_energy": "S 99%", "motion": "stretches Cd–S"}, {"frequency_cm-1": 235, "symmetry": "B3u (∥ a)", "relative_intensity": 15, "raman_active": false, "kinetic_energy": "S 94%", "motion": "stretches Cd–S"}, {"frequency_cm-1": 239, "symmetry": "Au", "relative_intensity": null, "raman_active": false, "kinetic_energy": "S 85%", "motion": "stretches Cd–S"}, {"frequency_cm-1": 239, "symmetry": "B2u (∥ b)", "relative_intensity": 90, "raman_active": false, "kinetic_energy": "S 85%", "motion": "stretches Cd–S"}, {"frequency_cm-1": 250, "symmetry": "B1g", "relative_intensity": null, "raman_active": true, "kinetic_energy": "S 88%", "motion": "stretches Cd–S"}, {"frequency_cm-1": 251, "symmetry": "B3g", "relative_intensity": null, "raman_active": true, "kinetic_energy": "S 89%", "motion": "stretches Cd–S"}, {"frequency_cm-1": 254, "symmetry": "Ag", "relative_intensity": null, "raman_active": true, "kinetic_energy": "S 78%, Cd 22%", "motion": "stretches Cd–S"}, {"frequency_cm-1": 254, "symmetry": "B1u (∥ c)", "relative_intensity": 0, "raman_active": false, "kinetic_energy": "S 98%"}, {"frequency_cm-1": 264, "symmetry": "B3u (∥ a)", "relative_intensity": 21, "raman_active": false, "kinetic_energy": "S 77%, Cd 20%", "motion": "stretches Cd–S"}, {"frequency_cm-1": 266, "symmetry": "B2g", "relative_intensity": null, "raman_active": true, "kinetic_energy": "S 92%"}, {"frequency_cm-1": 310, "symmetry": "B1u (∥ c)", "relative_intensity": 11, "raman_active": false, "kinetic_energy": "S 93%", "motion": "stretches Cd–S"}, {"frequency_cm-1": 317, "symmetry": "B2g", "relative_intensity": null, "raman_active": true, "kinetic_energy": "S 89%", "motion": "stretches Cd–S"}]}, "structure": {"cell": {"a": 7.244, "b": 4.19, "c": 13.868}, "sites": [["Ba", "4c", 0.1297, 0.25, 0.1419], ["Cd", "4c", 0.3864, 0.25, 0.8915], ["S", "4c", 0.1113, 0.25, 0.7453], ["S", "4c", 0.2327, 0.25, 0.4762]], "relaxed_in": "r²SCAN+rVV10", "starting_structure": "a measured one from the Crystallography Open Database"}, "ground_state": {"method": "r²SCAN+rVV10", "program": "dft", "energy_above_hull_meV_per_atom": 12, "magnetic_order": "none"}, "notes_on_the_results": {"notes": ["The second strongest line, at 177 cm⁻¹, is 99% as strong as the strongest, so a small error could make them change places.", "The Born charges, as means over directions and each element's atoms, are 2.67 for Ba, 2.34 for Cd and −2.51 for S.", "The remaining notes are on the crystal's structure and ground state.", "Learned potentials relaxed some other structures of this formula and put them higher, and DFT didn't calculate them, so one may still be lower."]}, "run_times": {"this_property": ["r²SCAN+rVV10 finite-difference Γ-point phonons with their ground state (16 atoms, 32 k-points): 74 s on 16 vCPUs (AMD EPYC).", "r²SCAN DFPT permittivity and Born charges with their ground state (16 atoms, 32 k-points, further k-points of its own for the field's response): 47 s on 16 vCPUs (AMD EPYC).", "Together these used 32 vCPU-minutes."]}}